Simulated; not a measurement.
{"formula": "YAu2Zn", "space_group": "R-3m", "property": "Bader charges", "method": {"name": "r²SCAN, with Bader's analysis of the density", "program": "our DFT code", "known_error": "In our tests on over 100 crystals, our DFT code's and VASP's mean charges of an element differed by 0.01 e in the median, and by about 0.3 e at most, in perchlorates, where our DFT code's match a calculation with all the electrons."}, "notes": ["A Bader charge is not an oxidation state: in a salt it's usually smaller, and in an alloy it also counts how the atoms share the space.", "Our own script averages the atoms' charges, and gives any maximum of the density on a bond between two like atoms of a non-metal or metalloid to those atoms.", "Electrons between the atoms, as in an electride, count as an atom's unless the density has a maximum there.", "The values leave out spin–orbit coupling."], "structure": {"cell": {"a": 4.541, "c": 13.368}, "sites": [["Y", "3a", 0, 0, 0], ["Au", "6c", 0, 0, 0.2242], ["Zn", "3b", 0, 0, 0.5]], "relaxed_in": "r²SCAN", "starting_structure": "a calculated one from the Alexandria database"}, "values": {"mean_charges_e": {"Y": 1.83, "Au": -1.09, "Zn": 0.36}, "mean_basin_volumes_Å3": {"Y": 14.7, "Au": 25.2, "Zn": 14.5}}, "ground_state": {"method": "r²SCAN", "program": "our DFT code", "energy_above_hull_meV_per_atom": 48, "magnetic_order": "none"}, "run_times": {"this_property": ["Our DFT code, r²SCAN single point with Bader charges (4 atoms, 2,700 k-points): 13 s on 4 vCPUs (AMD EPYC)."]}}